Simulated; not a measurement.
{"formula": "SnNb3Se6", "space_group": "P6_322", "property": "Mössbauer parameters", "of": {"nucleus": "119Sn"}, "method": {"name": "r²SCAN", "program": "dft", "known_error": "In our tests its isomer shifts missed 27 measured ones by 0.12 mm/s on average, and its splittings were typically a quarter off, and too large for tin(II)."}, "notes": ["The parameters are for atoms at rest. Velocities are for the γ ray of 23.87 keV. The splitting has the sign of eQVzz, for the excited level's tabulated quadrupole moment Q of −132 mb (Stone, IAEA, INDC(NDS)-0833, 2021).", "The isomer shift is against CaSnO₃ or SnO₂, from the density at the nucleus by a straight line that is fitted to the measured shifts of 27 sites. How well it ranks similar crystals hasn't been tested.", "Spin–orbit coupling is left out, which can move the gradients at and beside Sn. In our tests it moved some heavy elements' by next to nothing, and Bi's in Bi₂Se₃ by over half."], "structure": {"cell": {"a": 6.073, "c": 15.059}, "sites": [["Sn", "2c", "1/3", "2/3", 0.25], ["Nb", "2a", 0, 0, 0], ["Nb", "4f", "1/3", "2/3", 0.4998], ["Se", "12i", 0.0033, 0.3334, 0.6096]], "relaxed_in": "r²SCAN", "starting_structure": "a guess, made by putting other elements into another crystal's structure, and relaxing or resizing it with learned potentials"}, "values": {"sites": {"Sn": {"isomer_shift_mm_per_s": 3.74, "quadrupole_splitting_mm_per_s": -0.01, "Vzz_1e21_V_per_m2": 0.073, "asymmetry": 0, "Vzz_axis": "along c"}}}, "ground_state": {"method": "r²SCAN", "program": "dft", "energy_above_hull_meV_per_atom": 0, "magnetic_order": "none"}, "notes_on_the_results": {"notes": ["By Löwdin's projections, Sn's valence shell holds 1.86 s and 1.66 p electrons, of which the p orbital along the axis of Vzz holds 0.55 electrons, and the two across it 0.55 each on average. These counts move charge from anions to cations, so they compare only between sites with like neighbours, and to about 0.03 electron. In our tests an imbalance of under 0.2 electron followed the gradient poorly. In a few test crystals an s electron was worth about +3.6 mm/s of shift, and a p electron −0.4."]}, "run_times": {"this_property": ["r²SCAN single point with electric field gradients, 2 runs (20 atoms): 11 s (256 k-points) and 44 s (605 k-points) on 16 vCPUs.", "r²SCAN single point (20 atoms, 256 k-points): 16 s on 16 vCPUs (AMD EPYC).", "Together these used 19 vCPU-minutes."]}}